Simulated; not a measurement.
{"formula": "Y2FePt3Si4", "space_group": "P-4m2", "property": "magnetic moments under pressure", "method": {"name": "r²SCAN, from cells of slightly less and more volume with the shape and atoms relaxed, at 0 K", "program": "dft", "known_error": "In our tests of r²SCAN on three strongly magnetic metals, the net moment's fall with pressure was within 12% of the measured one in two of them, but three times too small in YFe₂, and in 29 crystals whose d ln m/d ln V was 1 or more, another meta-GGA found no magnetic order in half, and typically differed by a factor of two in the rest."}, "notes": ["The values leave out spin–orbit coupling.", "The remaining notes are on the crystal's structure and ground state.", "r²SCAN can give a metal moments that are too large, or that the real one lacks, and can choose the wrong order."], "values": {"log_moment_slope_with_log_volume": 3.3, "hydrostatic_bulk_modulus_GPa": 141}, "structure": {"cell": {"a": 4.098, "c": 9.982}, "sites": [["Y", "2g", 0, 0.5, 0.2487], ["Fe", "1a", 0, 0, 0], ["Pt", "1b", 0.5, 0.5, 0], ["Pt", "2g", 0, 0.5, 0.6281], ["Si", "1c", 0.5, 0.5, 0.5], ["Si", "1d", 0, 0, 0.5], ["Si", "2g", 0, 0.5, 0.8704]], "relaxed_in": "r²SCAN", "starting_structure": "a calculated one from the Alexandria database"}, "ground_state": {"method": "r²SCAN", "program": "dft", "energy_above_hull_meV_per_atom": 0, "magnetic_order": "antiferromagnetic"}, "notes_on_the_results": {"notes": ["With 2% less and more volume (steps of 0.02 in ln V), and the shape and atoms relaxed, in the same magnetic order, the pressure changes by +2.98 and −2.65 GPa, which is a bulk modulus of 141 GPa. Each 1% of volume changes a by 0.40% and c by 0.20%.", "The integral of the spin density's size, which is 0.28 μB per atom, changes by −7.00% when squeezed and by +6.20% when stretched, so d ln m/d ln V is 3.30."]}, "run_times": {"this_property": ["r²SCAN relaxation in a fixed cell, 8 runs (20 atoms, 280 k-points, spin-polarised): from 1.9 min (4 steps) to 3.5 min (5 steps) on 16 vCPUs (AMD EPYC), summing to 22 min."]}}